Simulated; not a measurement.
{"formula": "LaIr2Si", "space_group": "I4_1/amd", "property": "plasma frequency and Fermi velocity", "method": {"name": "r²SCAN", "program": "The DFT code and BoltzTraP2 26.3.1", "known_error": "In our tests on 28 metals, its plasma frequencies missed the measured ones by 13% in the median and were mostly too high, most of all in the magnets Fe and FeSn, at 1.7 and 2.6 times the measured."}, "notes": ["BoltzTraP2 interpolated the bands from 1235 irreducible k-points. The sums over the Fermi surface are at 300 K, without spin–orbit coupling. The plasma frequency is Drude's, unscreened. All electrons are taken to have one mean free path λ, which isn't calculated. Correlations that make electrons heavier are left out."], "structure": {"origin_choice": 2, "cell": {"a": 4.142, "c": 35.39}, "sites": [["La", "8e", 0, 0.25, 0.0496], ["Ir", "4a", 0, 0.75, 0.125], ["Ir", "4b", 0, 0.25, 0.375], ["Ir", "8e", 0, 0.25, 0.228], ["Si", "8e", 0, 0.25, 0.1605]], "relaxed_in": "r²SCAN", "starting_structure": "a calculated one, made by putting other elements into a structure from the Materials Project or the Crystallography Open Database and relaxing it with the learned potential PET-OMat"}, "values": {"plasma_frequency_eV": 2.17, "rms_fermi_velocity_1e5_m_per_s": 3.13, "resistivity_times_mean_free_path_1e-16_ohm_m2": 34.5, "lowest_plasma_frequency_eV": 1.87, "highest_plasma_frequency_eV": 2.3, "resistivity_times_mean_free_path_along_best_axis_1e-16_ohm_m2": 30.6, "resistivity_times_mean_free_path_along_worst_axis_1e-16_ohm_m2": 46.4}, "ground_state": {"method": "r²SCAN", "program": "dft", "energy_above_hull_meV_per_atom": 0, "magnetic_order": "none"}, "notes_on_the_results": {"notes": ["The plasma frequency is 2.30 eV in the ab plane and 1.87 along c, with a root mean square of 2.17. On their own k-mesh, these sums have 0.35 states per eV and atom at the Fermi level.", "The resistivity times λ is 30.6 × 10⁻¹⁶ Ω m² in the ab plane and 46.4 along c, with a harmonic mean of 34.5."]}, "run_times": {"this_property": ["r²SCAN single point with band energies, 10 runs (16 atoms, 200 k-points): from 8 s (bands at 35 k-points) to 46 s (bands at 320 k-points) on 16 vCPUs, summing to 5.5 min.", "BoltzTraP2, band interpolation and Boltzmann transport, 5 runs (16 atoms, 12 bands): from 2 s (35 irreducible k-points) to 13 s (1,235 irreducible k-points) on 4 vCPUs (AMD EPYC), summing to 25 s.", "Together these used 89 vCPU-minutes."]}}